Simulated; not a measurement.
{"formula": "C15H17N5O2", "space_group": "P-1", "property": "relaxed structure and formation energy", "method": {"name": "r²SCAN+rVV10", "program": "dft", "known_error": "On molecular and organic crystals with hydrogen in our tests, none with a Hubbard U, it put 14 formation energies 0.1 eV per atom below their measured enthalpies, and made volumes 5% too small, on average. Its competing phases and elements may have used any of our builds. Put on one zero, their energies agreed within 0.13 meV per atom in nine of ten, but about one magnetic run in fifty ended in another state."}, "notes": ["The hull is built from a list of measured and predicted phases of these elements, in the same method. Most of those were relaxed by a learned potential and then loosely by DFT, which in a few left the potential's cell as it was.", "The formation energy leaves out zero-point energy, which matters with so much hydrogen.", "The cohesive energy is relative to free atoms, and not to free molecules.", "An organic compound can lie far above the hull and still keep, since its bonds change only over high barriers.", "The groups are judged by their atoms' distances, and leave out bonds to metals.", "A label such as C1 counts that element's sites, in the structure's order.", "The formation energy is relative to graphite, H₂ molecules, O₂ molecules and N₂ molecules.", "Our list of phases has no other structure of this formula, so none was compared.", "In a crystal of molecules, the gap in r²SCAN+rVV10 was typically 35 to 45% narrower than by G₀W₀ in our tests."], "values": {"formation_energy_eV_per_atom": -0.117, "energy_above_hull_meV_per_atom": 220, "cohesive_energy_eV_per_atom": 4.86, "band_gap_eV": 3.76, "gap_is_direct": true, "least_direct_gap_eV": 3.76, "density_g_per_cm3": 1.41, "volume_Å3_per_atom": 9.06, "magnetic_order": "none", "covalent_groups_of_non_metals_per_formula_unit": {"C15H17N5O2": 1}, "dimensions_of_bonding": 0, "is_polar": false, "nearest_neighbours_Å": {"C–H": 1.08, "C–O": 1.22, "N–N": 1.3, "C–N": 1.31, "C–C": 1.38}, "neighbours": {"C1, C4, C7, C9 and C14": "1 H at 1.08 to 1.09 Å and 2 C at 1.39 Å (C–C–C 120 to 121°)", "C2": "2 H at 1.09 Å (108° apart), 1 N at 1.44 Å and 1 C at 1.51 Å (N–C–C 114°)", "C3": "3 C (2 at 1.39 and 1 at 1.51 Å)", "C5": "2 N at 1.34 and 1.35 Å and 1 C at 1.38 Å", "C6": "1 N at 1.36 Å and 2 C at 1.38 and 1.43 Å", "C8": "3 H at 1.09 Å and 1 O at 1.45 Å", "C10": "2 N at 1.31 and 1.37 Å and 1 O at 1.32 Å", "C11 and C13": "3 H at 1.09 Å and 1 C at 1.52 to 1.53 Å", "C12": "1 O at 1.22 Å, 1 N at 1.43 Å and 1 C at 1.43 Å", "C15": "1 H at 1.09 Å, 1 N at 1.49 Å and 2 C at 1.52 and 1.53 Å", "H1, H2, H3, H4, H5, H6, H7, H8, H9, H10, H11, H12, H13, H14, H15, H16 and H17": "1 C at 1.08 to 1.09 Å", "O1": "2 C at 1.32 and 1.45 Å (117° apart)", "O2": "1 C at 1.22 Å", "N1": "2 C at 1.35 and 1.44 Å and 1 N at 1.37 Å", "N2": "2 N at 1.30 and 1.37 Å (109° apart)", "N3": "1 N at 1.30 Å and 1 C at 1.36 Å (N–N–C 108°)", "N4": "2 C at 1.31 and 1.34 Å (112° apart)", "N5": "3 C (1 at 1.37, 1 at 1.43 and 1 at 1.49 Å)"}, "lowest_mixture_of_other_formulas": [{"formula": "C", "share_of_atoms": 0.372}, {"formula": "NH3", "space_group": "P2_13", "share_of_atoms": 0.308, "formation_energy_eV_per_atom": -0.365, "structure_is_from": "the Materials Project"}, {"formula": "NH3·H2O", "space_group": "Pbca", "share_of_atoms": 0.179, "formation_energy_eV_per_atom": -0.675}, {"formula": "NH4CH2O2N", "space_group": "Ibam", "share_of_atoms": 0.141, "formation_energy_eV_per_atom": -0.731, "structure_is_from": "the Materials Project"}], "energy_above_that_mixture_meV_per_atom": 220}, "structure": {"cell": {"a": 6.82, "b": 8.642, "c": 12.656, "alpha": 103.23, "beta": 101.88, "gamma": 92.96}, "sites": [["C", "2i", -0.0165, 0.2076, 0.0657], ["C", "2i", 0.0464, 0.8723, 0.7602], ["C", "2i", 0.0753, 0.1516, 0.1568], ["C", "2i", 0.0885, 0.2266, 0.9856], ["C", "2i", 0.174, 0.1636, 0.4309], ["C", "2i", 0.2423, 0.0536, 0.4902], ["C", "2i", 0.2739, 0.1162, 0.1677], ["C", "2i", 0.2927, 0.635, 0.5426], ["C", "2i", 0.2874, 0.1911, -0.0032], ["C", "2i", 0.3084, 0.3732, 0.5676], ["C", "2i", 0.3343, 0.4537, 0.8183], ["C", "2i", 0.3465, 0.1086, 0.6042], ["C", "2i", 0.3178, 0.5685, 0.2264], ["C", "2i", 0.3793, 0.1364, 0.0879], ["C", "2i", 0.4718, 0.3497, 0.7585], ["H", "2i", 0.0145, 0.2666, 0.9137], ["H", "2i", 0.1045, 0.7608, 0.7255], ["H", "2i", 0.172, 0.7653, 0.9436], ["H", "2i", 0.1752, 0.9617, 0.7995], ["H", "2i", 0.1296, 0.6322, 0.5274], ["H", "2i", 0.1813, 0.394, 0.7972], ["H", "2i", 0.2252, 0.6503, 0.2682], ["H", "2i", 0.2478, 0.5333, 0.1375], ["H", "2i", 0.3307, 0.5697, 0.7984], ["H", "2i", 0.3475, 0.071, 0.2371], ["H", "2i", 0.3361, 0.599, 0.4634], ["H", "2i", 0.3648, 0.7523, 0.5902], ["H", "2i", 0.3206, 0.4608, 0.2573], ["H", "2i", 0.3697, 0.2049, 0.9342], ["H", "2i", 0.3917, 0.4741, 0.908], ["H", "2i", 0.4872, 0.2435, 0.7909], ["H", "2i", 0.4665, 0.8929, 0.9033], ["O", "2i", 0.3594, 0.5271, 0.612], ["O", "2i", 0.4039, 0.0263, 0.6691], ["N", "2i", 0.0652, 0.0746, 0.3326], ["N", "2i", 0.0696, 0.916, 0.3309], ["N", "2i", 0.1754, 0.9036, 0.4258], ["N", "2i", 0.2067, 0.3235, 0.4642], ["N", "2i", 0.3743, 0.2788, 0.6389]], "relaxed_in": "r²SCAN+rVV10", "before_relaxation": {"source": "a measured one from the Crystallography Open Database", "space_group": "P-1", "cell": {"a": 7.08, "b": 8.757, "c": 13.049, "alpha": 102.37, "beta": 103.51, "gamma": 92.88}, "sites": [["C", "2i", 0.0026, 0.2091, 0.0717], ["C", "2i", 0.0293, 0.8683, 0.7599], ["C", "2i", 0.0882, 0.1522, 0.1605], ["C", "2i", 0.1022, 0.226, 0.9956], ["C", "2i", 0.175, 0.1618, 0.4307], ["C", "2i", 0.2366, 0.0534, 0.4891], ["C", "2i", 0.2782, 0.1142, 0.1721], ["C", "2i", 0.2904, 0.6276, 0.5445], ["C", "2i", 0.2912, 0.1883, 0.0082], ["C", "2i", 0.2999, 0.3657, 0.5653], ["C", "2i", 0.3221, 0.4396, 0.8089], ["C", "2i", 0.3343, 0.1038, 0.6009], ["C", "2i", 0.3406, 0.5832, 0.2292], ["C", "2i", 0.3776, 0.1322, 0.0956], ["C", "2i", 0.4546, 0.3383, 0.7529], ["H", "2i", 0.0419, 0.2629, 0.9356], ["H", "2i", 0.0754, 0.7683, 0.7338], ["H", "2i", 0.1244, 0.7636, 0.9366], ["H", "2i", 0.1432, 0.9426, 0.7978], ["H", "2i", 0.1504, 0.6221, 0.5238], ["H", "2i", 0.191, 0.3887, 0.7851], ["H", "2i", 0.2669, 0.6538, 0.2671], ["H", "2i", 0.2777, 0.5568, 0.1532], ["H", "2i", 0.3245, 0.5403, 0.791], ["H", "2i", 0.3389, 0.0764, 0.2316], ["H", "2i", 0.3388, 0.6017, 0.4807], ["H", "2i", 0.3434, 0.7321, 0.5846], ["H", "2i", 0.3476, 0.4892, 0.2561], ["H", "2i", 0.3598, 0.201, 0.9573], ["H", "2i", 0.3676, 0.4535, 0.886], ["H", "2i", 0.4702, 0.2483, 0.7865], ["H", "2i", 0.4951, 0.8942, 0.8963], ["O", "2i", 0.3487, 0.517, 0.6114], ["O", "2i", 0.3886, 0.0216, 0.6645], ["N", "2i", 0.0752, 0.0772, 0.3327], ["N", "2i", 0.0768, 0.9205, 0.3307], ["N", "2i", 0.1742, 0.9055, 0.4248], ["N", "2i", 0.2055, 0.3208, 0.4641], ["N", "2i", 0.3612, 0.2711, 0.6357]]}}, "measured": ["Measured at 292 K: a = 7.080 Å, b = 8.757 Å, c = 13.049 Å, α = 102.37°, β = 103.51° and γ = 92.88° (Acta Crystallographica E, 2006; COD 2208788). The relaxed volume is 7.5% smaller. In the measured cell, the relaxed fractional coordinates put every atom but H within 0.20 Å of its measured place, and every H within 0.34 Å. A measured place of H is often rough, above all where it was found with X-rays, which hardly see H and put it too near the atom that it is bonded to."], "notes_on_the_results": {"notes": ["DFT reaches this structure both by itself and after a learned potential has taken the relaxation's first steps. No distortion of lower symmetry was looked for, except any that an order of spins or orbitals brings, so the crystal may be unstable against one.", "Its volume ends 8% smaller than in the measured structure from which it began. The calculation leaves out thermal and zero-point expansion.", "The strongest bonds, judged by their lengths, form separate C₁₅H₁₇O₂N₅ groups, and the shortest contact between those is H–O at 2.18 Å. Between atoms other than H it is C–N at 3.08 Å.", "No moments survive from a start with parallel spins.", "The band gap is direct, at the zone-boundary point k = (0.5, −0.5, 0). The conduction bands are as low at the zone-boundary point k = (0.5, 0.5, −0.5), to within 0.01 eV. Here k is in the reciprocal axes of the conventional cell."]}, "run_times": {"relaxation_and_ground_state": ["The learned potential PET-MAD, first guess at the structure, which DFT may not use (78 atoms): 1.7 min on 4 vCPUs (AMD EPYC).", "r²SCAN+rVV10 single point, 2 runs (78 atoms, spin-polarised): 17 s (12 k-points) and 21 s (18 k-points) on 16 vCPUs (Intel Xeon).", "r²SCAN+rVV10 relaxation, 5 runs (78 atoms): from 19 s (16 k-points, 2 steps) to 57 s (12 k-points, 14 steps) on 16 vCPUs (Intel Xeon), summing to 2.9 min.", "r²SCAN+rVV10 single point with band energies, 3 runs (78 atoms, 16 k-points): from 20 s (bands at 15 k-points) to 56 s (bands at 46 k-points) on 16 vCPUs (Intel Xeon), summing to 1.9 min.", "Together these used 94 vCPU-minutes."]}}